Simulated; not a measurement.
{"formula": "Tl3UNp2Te6", "space_group": "C2/m", "property": "relaxed structure and formation energy", "method": {"name": "r²SCAN+rVV10", "program": "dft", "known_error": "On compounds of Pa to Cm in our tests, with or without rVV10, it missed over 50 measured formation enthalpies by 0.07 to 0.08 eV per atom and 147 volumes by 2.2% on average."}, "notes": ["A learned potential took the relaxation's first steps, and DFT finished it. No distortion of lower symmetry was looked for, except any that an order of spins or orbitals brings, so the crystal may be unstable against one.", "The values with spin–orbit coupling rest on a further run, with no atom moved and the spins started along c. All the others leave it out. With Pa to Cm we haven't tested the coupling's effect on the formation energy against measurement, and it can differ much between functionals and between programs.", "The hull is built from a list of measured and predicted phases of these elements, in the same method. Most of those were relaxed by a learned potential and then loosely by DFT, which in a few left the potential's cell as it was.", "In our tests the cohesive energies of Th to Cm missed by up to 1 eV per atom.", "Without spin–orbit coupling, which lowers free atoms of Tl, Pb, Bi and Po, the cohesive energy is too high.", "A label such as Tl1 counts that element's sites, in the structure's order.", "Our list of phases has no other structure of this formula, so none was compared.", "A partly filled 5f shell has several states in r²SCAN, and a calculation can end in one that is up to 0.1 eV per atom above the lowest, with another gap and another ranking of the magnetic orders.", "The moments on uranium and neptunium are the spins alone, without the orbital moment, which opposes the spin and is usually as large or larger. The real moments on uranium and neptunium, and their order, may be quite different, or they may vanish.", "Uranium and neptunium have no stable isotopes, so this crystal is radioactive.", "Its two gaps alone don't show whether spin–orbit coupling has inverted the bands.", "With spin–orbit coupling a gap in r²SCAN+rVV10 is usually too narrow, unless the bands are inverted, so it needn't be nearer the real one than the gap without.", "r²SCAN+rVV10 can choose the wrong magnetic order, or give one to a crystal that really has none."], "caution": "Some of these results are doubtful; see the notes after them.", "structure": {"cell": {"a": 7.825, "b": 13.519, "c": 8.506, "beta": 107.7}, "sites": [["Tl", "2a", 0, 0, 0], ["Tl", "4g", 0, 0.3337, 0], ["U", "2d", 0, 0.5, 0.5], ["Np", "4h", 0, 0.1668, 0.5], ["Te", "4i", 0.241, 0, 0.7213], ["Te", "8j", 0.2404, 0.3332, 0.7213]], "relaxed_in": "r²SCAN+rVV10", "before_relaxation": {"source": "a calculated one from the Alexandria database", "space_group": "C2/m", "cell": {"a": 7.718, "b": 13.368, "c": 8.641, "beta": 107.32}, "sites": [["Tl", "2a", 0, 0, 0], ["Tl", "4g", 0, 0.3329, 0], ["U", "2d", 0, 0.5, 0.5], ["Np", "4h", 0, 0.1666, 0.5], ["Te", "4i", 0.241, 0, 0.7156], ["Te", "8j", 0.2371, 0.3345, 0.7149]]}}, "values": {"formation_energy_eV_per_atom": -0.959, "energy_above_hull_meV_per_atom": 0, "cohesive_energy_eV_per_atom": 4.12, "band_gap_eV": 0.42, "gap_is_direct": false, "least_direct_gap_eV": 0.65, "density_g_per_cm3": 8.1, "volume_Å3_per_atom": 35.72, "magnetic_order": "ferromagnetic", "kind_of_order_is_decided_in_this_method": null, "net_moment_μB_per_formula_unit": 11.0, "formation_energy_with_spin_orbit_eV_per_atom": -0.879, "band_gap_with_spin_orbit_eV": 0.17, "dimensions_of_bonding": 3, "is_polar": false, "nearest_neighbours_Å": {"Np–Te": 3.16, "U–Te": 3.16, "Tl–Te": 3.44}, "neighbours": {"Tl1": "6 Te at 3.45 Å [TlTe₆ octahedron, angles 82 to 98°]", "Tl2": "6 Te (4 at 3.44 and 2 at 3.45 Å) [TlTe₆ octahedron, angles 82 to 99°]", "U": "6 Te at 3.16 Å [UTe₆ octahedron]", "Np": "6 Te (4 at 3.16 and 2 at 3.17 Å) [NpTe₆ octahedron]", "Te1": "1 U at 3.16 Å, 2 Np at 3.17 Å and 3 Tl (2 at 3.44 and 1 at 3.45 Å)", "Te2": "2 Np at 3.16 Å, 1 U at 3.16 Å and 3 Tl (1 at 3.44 and 2 at 3.45 Å)"}, "lowest_mixture_of_other_formulas": [{"formula": "TlNpTe2", "space_group": "R-3m", "share_of_atoms": 0.667, "formation_energy_eV_per_atom": -1.017, "structure_is_from": "OQMD"}, {"formula": "TlUTe2", "space_group": "R-3m", "share_of_atoms": 0.333, "formation_energy_eV_per_atom": -0.839, "structure_is_from": "OQMD"}], "energy_above_that_mixture_meV_per_atom": -2}, "notes_on_the_results": {"notes": ["Through its 6 Te, each Tl shares edges with 6 Tl, 2 U and 4 Np, and corners with 2 U and 4 Np. Through its 6 Te, U shares edges with 6 Tl and 6 Np, and corners with 6 Tl. Through its 6 Te, Np shares edges with 6 Tl, 3 U and 3 Np, and corners with 6 Tl.", "The formation energy is relative to hcp Tl, α-U, α-Np and trigonal Te.", "The gap depends on the magnetic order: on the k-points of the final runs in r²SCAN+rVV10, an order with opposed spins at +5.2 meV per U or Np atom has a gap about 0.4 eV wider than the given order's.", "The band gap is indirect, from the zone-boundary point k = (0, 0, 0.5) to the zone-boundary point k = (0.5, 0.5, −0.5). Both edges of the gap belong to the majority spin. The least direct gap within one spin lies at the zone-boundary point k = (0, 1, 0). Here k is in the reciprocal axes of the conventional cell.", "In r²SCAN+rVV10, a gap as narrow as this crystal's is often half the real one, or less.", "A run with spin–orbit coupling can settle in several states, so it was started both afresh and from the saved density of a run without the coupling. The start from the density gives the values with the coupling, since it ended 115 meV per uranium or Np atom below the fresh start, which had no gap, or one under 0.05 eV. These starts can't rule out a still lower state. Each run that read the density was on the DFT code, and its time includes a repeat of the run that saved it."]}, "run_times": {"relaxation_and_ground_state": ["The learned potential PET-OMat, first guess at the structure, which DFT may not use (12 atoms): 9 s on 4 vCPUs (AMD EPYC).", "r²SCAN+rVV10 single point (12 atoms, 3×3×3 k-mesh, spin-polarised): 3.4 min on 4 vCPUs (AMD EPYC).", "r²SCAN+rVV10 single point, 19 runs (spin-polarised): from 63 s (12 atoms, 60 k-points, light settings) to 18 min (24 atoms, 24 k-points, light settings) on 16 vCPUs, summing to 1.9 h.", "r²SCAN+rVV10 single point (48 atoms, 16 k-points, spin-polarised, light settings): 56 min on 32 vCPUs (Intel Xeon).", "r²SCAN+rVV10 relaxation, 3 runs (12 atoms, spin-polarised): from 5.8 min (100 k-points, 2 steps) to 9.8 min (48 k-points, 10 steps) on 16 vCPUs (Intel Xeon), summing to 23 min.", "r²SCAN+rVV10 relaxation (24 atoms, 64 k-points, spin-polarised, 4 steps): 2.1 h on 32 vCPUs (Intel Xeon).", "r²SCAN+rVV10 single point, with its SCF unconverged (48 atoms, 16 k-points, spin-polarised, light settings): 16 min on 16 vCPUs (Intel Xeon).", "r²SCAN+rVV10 relaxation, with its SCF unconverged (24 atoms, 64 k-points, spin-polarised): 15 min on 16 vCPUs (Intel Xeon).", "r²SCAN+rVV10 single point with band energies, 3 runs (12 atoms, spin-polarised): from 2.1 min (30 k-points, bands at 15 k-points) to 5.8 min (128 k-points, bands at 84 k-points) on 16 vCPUs (Intel Xeon), summing to 13 min.", "r²SCAN+rVV10+SOC single point with band energies (12 atoms, 30 k-points, bands at 15 k-points): 12 min on 16 vCPUs (Intel Xeon).", "r²SCAN+rVV10+SOC single point with band energies, 2 runs (12 atoms, 30 k-points): 33 min (bands at 15 k-points) and 67 min (with a search for the band edges over many further k-points) on 4 vCPUs (Intel Xeon).", "Together these used 157 vCPU-hours."]}}